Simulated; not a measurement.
{"formula": "Ni9Ge2Sb", "space_group": "P4/mmm", "property": "orbital make-up of the electronic states", "method": {"name": "r²SCAN, with Löwdin's projections of the states", "program": "our DFT code", "known_error": "In our tests on 61 crystals, our DFT code and VASP agreed within 0.05 eV on a centre and 1 point on a share nine times in ten, but another choice of orbitals often changes a share by 10 to 60% of itself, and typically moves a centre by 0.1 eV, or by 0.3 for an early metal's d and 0.7 for a metal's p."}, "notes": ["Our DFT code projects the states on free atoms' orbitals, made orthogonal by Löwdin's method, and our own script averages over energy, so counts and shares are approximate.", "A shell's centre is the mean energy of the middle 80% of its filled states, over all its element's atoms, and its marks are the means around their 10% and 90% points. Its count includes its share of the bonds, so a formally empty shell has one too.", "Energies are from the Fermi level, and states are counted down to −12 eV, or −17 for Ge 4s, Ge 4p, Sb 5s and Sb 5p. A shell may have gaps between its marks, so its centre is a mean and needn't be a level. Weight in a distant band can pull a mark far out, and the centre too.", "Densities of states are of both spins, and are converged to about 5%, except beside narrow peaks and in dips. Those at the Fermi level are averaged over about 0.1 eV, so beside a steep edge they take in its tail.", "The rest of the states lies in shells that aren't named, such as most elements' outer s, or in no orbital, as between the atoms. Most metals' empty p shells aren't projected on, so their neighbours' counts and shares take in part of that weight.", "These states are calculated without spin–orbit coupling, which would split Sb 5p."], "values": {"filled_shells": {"Ni 3d": {"electrons_per_atom": 8.9, "centre_eV": -2.11, "lower_mark_eV": -4.1, "upper_mark_eV": -0.8}, "Ge 4s": {"electrons_per_atom": 1.5, "centre_eV": -9.97, "lower_mark_eV": -11.8, "upper_mark_eV": -3.8}, "Ge 4p": {"electrons_per_atom": 3.0, "centre_eV": -5.05, "lower_mark_eV": -7.4, "upper_mark_eV": -2.5}, "Sb 5s": {"electrons_per_atom": 1.6, "centre_eV": -11.19, "lower_mark_eV": -13.1, "upper_mark_eV": -4.3}, "Sb 5p": {"electrons_per_atom": 3.5, "centre_eV": -5.71, "lower_mark_eV": -7.9, "upper_mark_eV": -2.8}}, "states_at_the_fermi_level_per_eV_per_atom": 0.32, "mean_states_per_eV_per_atom_in_ranges_from_the_fermi_level": {"−1.5 to 0 eV": 1.74, "−0.3 to 0 eV": 0.52, "0 to 0.3 eV": 0.56, "0 to 1.5 eV": 0.48}, "shares_at_the_fermi_level_percent": {"Ni 3d": 81, "Ge 4p": 8, "Sb 5p": 7, "the rest": 4}, "states_at_the_fermi_level_per_eV_per_atom_of_its_element": {"Ni 3d": 0.35, "Ge 4s": 0.004, "Ge 4p": 0.16, "Sb 5s": 0.007, "Sb 5p": 0.26}}, "structure": {"cell": {"a": 3.595, "c": 10.708}, "sites": [["Ni", "1a", 0, 0, 0], ["Ni", "2e", 0, 0.5, 0.5], ["Ni", "2g", 0, 0, 0.3373], ["Ni", "4i", 0, 0.5, 0.1764], ["Ge", "2h", 0.5, 0.5, 0.3392], ["Sb", "1c", 0.5, 0.5, 0]], "relaxed_in": "r²SCAN", "starting_structure": "a calculated one from the Alexandria database"}, "ground_state": {"method": "r²SCAN", "program": "our DFT code", "energy_above_hull_meV_per_atom": 17, "magnetic_order": "none"}, "notes_on_the_results": {"notes": ["Within 1.5 eV of the Fermi level the density of states, per eV and atom and averaged over about 0.1 eV, is highest (3.54) at −1.45 eV. It stays above half of that from −1.78 to −0.83 eV, which reaches beyond those 1.5 eV. Within 1.5 eV of the Fermi level it is lowest (0.30) at the upper end of that range."]}, "run_times": {"this_property": ["Our DFT code, r²SCAN single point with density of states (12 atoms, 400 k-points, 1,944-point k-mesh for the density of states): 16 s on 16 vCPUs (AMD EPYC)."]}}